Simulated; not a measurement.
{"formula": "Ba3YB9O18", "space_group": "P6_3/m", "property": "relaxed structure and formation energy", "method": {"name": "r²SCAN", "program": "dft", "known_error": "On oxides and halides in our tests, it missed measured formation enthalpies by 0.07 eV per atom and volumes by 1% on average. Its competing phases and elements may have used any of our builds. Put on one zero, their energies agreed within 0.13 meV per atom in nine of ten, but about one magnetic run in fifty ended in another state."}, "notes": ["The hull is built from a list of measured and predicted phases of these elements, in the same method. Most of those were relaxed by a learned potential and then loosely by DFT, which in a few left the potential's cell as it was.", "In our tests the cohesive energies of 22 transition metals missed by 0.4 eV per atom on average, and a compound carries its elements' errors in proportion.", "A label such as Ba1 counts that element's sites, in the structure's order.", "The formation energy is relative to bcc Ba, hcp Y (ferromagnetic in r²SCAN, unlike the real metal; the moments lower that metal by about 40 meV per Y atom), α-rhombohedral B and O₂ molecules.", "Our list of phases has no other structure of this formula, so none was compared.", "The gap in r²SCAN is typically 20 to 30% too narrow, by our tests."], "caution": "Some of these results are doubtful; see the notes after them.", "values": {"formation_energy_eV_per_atom": -2.935, "energy_above_hull_meV_per_atom": 8, "cohesive_energy_eV_per_atom": 6.71, "band_gap_eV": 5.99, "gap_is_direct": false, "least_direct_gap_eV": 6.29, "density_g_per_cm3": 3.87, "volume_Å3_per_atom": 12.26, "magnetic_order": "none", "dimensions_of_bonding": 3, "is_polar": false, "nearest_neighbours_Å": {"B–O": 1.32, "Y–O": 2.27, "Ba–O": 2.72}, "neighbours": {"Ba1": "12 O (3 at 2.74, 3 at 2.90 and 6 at 3.34 Å) [distorted BaO₁₂ anticuboctahedron]", "Ba2": "9 O (3 at 2.72, 3 at 2.90 and 3 at 3.00 Å)", "Y": "6 O at 2.27 Å [YO₆ octahedron, angles 86 to 94°]", "B1 and B2": "3 O at 1.32 to 1.41 Å", "O1": "1 B at 1.32 Å and 3 Ba (2 at 2.72 and 1 at 2.74 Å)", "O2 and O4": "2 B at 1.40 to 1.41 Å (123 to 124° apart) and 1 Ba at 2.90 to 3.00 Å", "O3": "1 B at 1.32 Å, 1 Y at 2.27 Å and 2 Ba at 2.90 and 3.34 Å"}, "shortest_distances_of_other_pairs_Å": {"Ba–B": 3.23}, "lowest_mixture_of_other_formulas": [{"formula": "BaB2O4", "space_group": "P2_1/c", "share_of_atoms": 0.452, "formation_energy_eV_per_atom": -2.903, "structure_is_from": "our own calculations"}, {"formula": "BaB4O7", "space_group": "Pnma", "share_of_atoms": 0.387, "formation_energy_eV_per_atom": -2.807, "structure_is_from": "the Materials Project"}, {"formula": "YBO3", "space_group": "Cmcm", "share_of_atoms": 0.161, "formation_energy_eV_per_atom": -3.377, "structure_is_from": "the Materials Project"}], "energy_above_that_mixture_meV_per_atom": 8}, "measured": ["Measured at an unlisted temperature: a = 7.176 Å and c = 16.966 Å (Li et al., Inorganic Chemistry, 2004; COD 4312301). The relaxed volume is 0.5% larger. In the measured cell, the relaxed fractional coordinates put every atom within 0.02 Å of its measured place.", "Measured: density 3.89 g/cm³ (calculated from X-ray cell).", "Measured: volume 12.20 Å³/atom (293 K, diffraction)."], "structure": {"cell": {"a": 7.215, "c": 16.859}, "sites": [["Ba", "2a", 0, 0, 0.25], ["Ba", "4f", "1/3", "2/3", 0.1303], ["Y", "2b", 0, 0, 0], ["B", "6h", 0.4951, 0.1165, 0.25], ["B", "12i", 0.1647, 0.4495, 0.5824], ["O", "6h", 0.0814, 0.4143, 0.25], ["O", "6h", 0.458, 0.2905, 0.25], ["O", "12i", 0.0042, 0.2495, 0.5828], ["O", "12i", 0.1234, 0.62, 0.5816]], "relaxed_in": "r²SCAN", "before_relaxation": {"source": "a measured one from the Crystallography Open Database", "space_group": "P6_3/m", "cell": {"a": 7.176, "c": 16.966}, "sites": [["Ba", "2a", 0, 0, 0.25], ["Ba", "4f", "1/3", "2/3", 0.1311], ["Y", "2b", 0, 0, 0], ["B", "6h", 0.4935, 0.1145, 0.25], ["B", "12i", 0.1634, 0.4488, 0.5827], ["O", "6h", 0.0815, 0.4123, 0.25], ["O", "6h", 0.4576, 0.2916, 0.25], ["O", "12i", 0.0024, 0.2485, 0.5818], ["O", "12i", 0.1226, 0.6203, 0.5811]]}}, "notes_on_the_results": {"notes": ["A learned potential took the relaxation's first steps, and DFT finished it. Its relaxation looked for no distortion of lower symmetry, except any that an order of spins or orbitals brings. A separate calculation of its harmonic phonons, in the same method, gave an imaginary mode. That may mean that the crystal would distort at 0 K. These values are for the structure as given.", "Through its 12 O, Ba1 shares faces with 2 Y, edges with 6 Ba and 3 B, and corners with 9 B. Through its 9 O, Ba2 shares a face with 1 Ba, edges with 3 Ba and 3 B, and corners with 3 Y and 6 B. Through its 6 O, Y shares faces with 2 Ba, and corners with 6 Ba and 6 B. Through its 3 O, B1 shares an edge with 1 Ba, and corners with 3 Ba and 2 B (B–O–B 124°). Through its 3 O, B2 shares an edge with 1 Ba, and corners with 2 Ba, 1 Y and 2 B (B–O–B 123°).", "The BaB₂O₄ in the mixture lies 8 meV per atom below a measured form, which is in space group R3c (COD 2015570).", "The relaxed crystal is itself among the listed phases, one from the Materials Project, and the Materials Project or the COD lists a sample in its space group.", "No moments survive from a start with parallel spins.", "The band gap is indirect, from H to Γ. The least direct gap lies at Γ."]}, "run_times": {"relaxation_and_ground_state": ["The learned potential PET-MAD, first guess at the structure, which DFT may not use (62 atoms): 39 s on 4 vCPUs (AMD EPYC).", "r²SCAN single point, 2 runs (62 atoms): 15 s (75 k-points) and 18 s (32 k-points, spin-polarised) on 16 vCPUs (AMD EPYC).", "r²SCAN relaxation (62 atoms, 32 k-points, 5 steps): 18 s on 16 vCPUs (AMD EPYC).", "r²SCAN single point with band energies, 2 runs (62 atoms, 32 k-points): 25 s (bands at 18 k-points) and 34 s (bands at 31 k-points) on 16 vCPUs (AMD EPYC).", "Together these used 32 vCPU-minutes."]}}